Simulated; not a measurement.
{"formula": "MgSe2O5", "space_group": "Pbcn", "property": "point defect", "of": {"defect": "interstitial Li"}, "method": {"name": "r²SCAN supercell at one k-point, searched from several starting structures in PBEsol, corrected for its size, and set against HSE06's band edges", "program": "VASP 6.6.1, with our DFT code for the band edges and the permittivity, and pydefect 0.10.1 for the correction", "known_error": "This sort of defect wasn't checked systematically, but donors' levels deeper than 0.1 eV were 0.4 eV from measured ones on average, and anion vacancies' 0.6 eV; formation energies were 0.5 eV off for Schottky and Frenkel pairs, nearly all in halides, and a like calculation of neutral oxygen vacancies was 0.8 eV off."}, "notes": ["Charges from +1 to −1 were calculated, in a supercell of 128 atoms whose images lie 12.4 Å apart. There, at one mean-value k-point, away from Γ, VASP relaxed seven defect structures with PBEsol, and then, with r²SCAN, the best at each charge that the defect held. A relaxation stops, often at its first step in the second functional, once it is predicted to gain under 4 meV more in the first or 8 meV in the second, and that gain is counted. One that runs out of steps may have up to 50 meV left. The size correction (after Kumagai and Oba) uses a static permittivity of 6.8 to 11.4 by axis.", "Only its likeliest places were calculated, so a lower one may have been missed. Only the nearest neighbours are listed, so longer bonds may be left out. HSE06 often makes so wide a gap too narrow, by a few tenths of an eV or, in the widest, by over 2 eV, so levels may lie further from one edge or both than is given, and one just inside the true gap may be missed. The edges' error also passes into the formation energies of charged states, and of those with a shallow or localised carrier.", "The remaining notes are on the crystal's structure and ground state.", "The gap in r²SCAN is typically 20 to 30% too narrow, by our tests."], "caution": "Some of these results are doubtful; see the notes after them.", "values": {"host_band_gap_eV": 4.4, "stable_charges": [1, 0], "further_charges_may_be_stable": true, "transition_levels": [{"charges": "+1/0", "above_valence_band_eV": 2.86, "below_conduction_band_eV": 1.53}], "formation_energy_with_fermi_level_at_valence_band_top_eV": {"+1": -0.67, "0": 2.19}, "formation_energy_with_fermi_level_in_mid_gap_eV": 1.53, "growth_for_these_energies": {"favours_the_defect": "most", "chemical_potentials_from_elements_at_0_K_eV": {"Li": -3.32}, "in_equilibrium_with": ["elemental Se", "solid MgSeO₃ (structure by analogy)", "solid Li₂SeO₃ (structure by analogy)"]}, "unpaired_electrons": {"+1": 0, "0": 1}, "capture_of_a_carrier": {"charge_before": 0, "captures": "hole", "zero_phonon_line_eV": 2.86, "relaxation_energy_eV": 1.67, "mean_phonon_energy_meV": 45, "huang_rhys_factor": 36.8, "classical_barrier_to_nonradiative_capture_eV": 0.21, "emission_peak_if_radiative_eV": 1.19, "emission_width_at_300_K_eV": 0.77}}, "structure": {"cell": {"a": 6.825, "b": 10.39, "c": 6.044}, "sites": [["Mg", "4c", 0, 0.0601, 0.25], ["Se", "8d", 0.1329, 0.3456, 0.0304], ["O", "4c", 0, 0.4315, 0.25], ["O", "8d", 0.1576, 0.0679, 0.5477], ["O", "8d", 0.1912, 0.2086, 0.1572]], "relaxed_in": "r²SCAN", "starting_structure": "a calculated one from the Materials Project"}, "ground_state": {"method": "r²SCAN", "program": "our DFT code", "energy_above_hull_meV_per_atom": 0, "magnetic_order": "none"}, "notes_on_the_results": {"notes": ["Aligned by the mean electrostatic potential, HSE06's valence-band top lies 0.53 eV below r²SCAN's, and its conduction-band bottom 0.37 eV above r²SCAN's, whose gap is 3.50 eV with the supercell's settings. Unless it is said below, a deep level stays put while those edges move, so its depth changes by that edge's shift.", "At a charge of +1, it has 4 O at 1.85 to 2.10 Å. At a charge of 0, with one unpaired electron and 57% of the atoms' spin on one Se, it has 5 O at 1.90 to 2.31 Å. At a charge of −1, it has 4 O at 1.92 to 2.29 Å, and one Se atom has moved 1.0 Å away from it.", "From its element at 0 K, whatever else that would form, it costs 3.32 eV less.", "At a charge of 0 the defect can capture a hole from the valence-band top, which frees 2.86 eV. The atoms then move, by 4.8 amu^½ Å in mass-weighted distance, and give 1.67 eV to phonons, so the emission peaks at 1.19 eV. Of that relaxation, 0.27 eV is the correction for the cell's size, mostly for the ions' polarisation beyond it. The motion and its forces are only those within the cell. By the forces that set off that motion, the phonons' mean energy is 45 meV, and so the Huang–Rhys factor is 37. That makes the band 0.65 eV wide at half its height in the cold, and 0.77 eV at 300 K. The two states' parabolas cross 0.21 eV up, which is the classical barrier to capture without light. Any error in HSE06's gap passes into these energies. Stiff modes rule the phonons' mean energy, so the Huang–Rhys factor is a lower bound. In our tests in GaN, this method's emission peaks were 0.15 to 0.9 eV too low.", "At a charge of −1 the defect has more electrons than its kind usually holds. The extra electrons may be trapped on the host's atoms beside it, and no run shows whether they would be lower if trapped far away.", "A charge more negative than 0 would be unusual for this defect, and isn't counted. Whether a charge more negative than 0 is stable isn't known, since that turns on an energy that this method can't give.", "These numbers aren't settled, and are only for information. With the Fermi level at the valence-band top, the formation energy came out at 5.47 eV at a charge of −1. Counted from the valence-band top, the runs put the level (0/−1) at 3.28 eV.", "O₂ is taken as no richer than at 1000 K and 1 bar, and all else is at 0 K. With the Fermi level less than 0.67 eV above the valence-band top its energy is below zero, so it would form until it had pushed the Fermi level back."]}, "run_times": {"this_property": ["Our DFT code, r²SCAN single point (32 atoms, 24 k-points): 16 s on 4 vCPUs (AMD EPYC).", "Our DFT code, HSE06 single point with band energies (32 atoms, 18 k-points, bands at 1 k-point): 92 s on 16 vCPUs (AMD EPYC).", "Our DFT code, r²SCAN single point with band energies (32 atoms, 75 k-points, bands at 4 k-points): 11 s on 16 vCPUs (AMD EPYC).", "Our DFT code, r²SCAN DFPT Γ-point phonons, permittivity and Born charges with their ground state (32 atoms, 24 k-points, further k-points of its own for the field's response): 2.1 min on 16 vCPUs (AMD EPYC).", "pydefect, finite-size charge corrections, 9 runs: 2 to 3 s each on 4 vCPUs (AMD EPYC), summing to 24 s.", "Its runs, timed or not, include those on the perfect crystal, and any on an element, but not those behind its hull of competing phases."]}}